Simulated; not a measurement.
{"fragment": "COH", "formula": "CHO", "face": "Ti₅Si₃(0001)", "about": "Part of a network of reactions for the thermal atomic layer deposition of Ti5Si3 on itself. The slab was cut from the crystal at rev-vdW-DF2's lattice (a = 7.444, c = 5.105 Å), and is 7.7 Å thick, with its lowest 53% of atoms held and Si and Ti outermost. In rev-vdW-DF2 it had the lowest surface energy of 13 endings of 3 low-index faces that aren't polar, each in its smallest cell, at chemical potentials midway between those of the film's equilibria with its two neighbouring solids. It's a magnet in rev-vdW-DF2, with up to 0.3 μB on an atom, and the learned potentials that proposed its structures take no spin. In rev-vdW-DF2's tests of this slab with Cl, CO and an adatom, a finer k-mesh than the energies' moved an energy of adsorption by up to 0.005 eV (0.2%), and more held layers by 0.08 eV (3.8%), where the percentages are of those energies' mean size. The moments lie in the slab's held underside, and the calculated crystal has none. They vary by a few μB a cell with the method and the k-mesh, at little cost in energy. r²SCAN+rVV10 would make the clean slab a stronger magnet, and 10 meV an atom lower than without spin, but that state isn't used.", "method": "Plane-wave PAW DFT. rev-vdW-DF2 made the structures and vibrations, from starts that learned potentials proposed, and r²SCAN+rVV10, optB88-vdW and RPBE are single points on those structures. optB88-vdW is close kin to rev-vdW-DF2, so their agreement shows little, and RPBE has no dispersion, so it binds large fragments too weakly. A star marks what is adsorbed. Each fragment is alone in its cell on a clean face, where a film that grows is crowded and rough. Energies are electronic, with no zero-point energy unless they say so. The slab is Ti54Si36, with its lowest 48 atoms held, in a cell of 1.44 nm² by 22.5 Å, with a dipole correction. Its k-mesh is 2×2 shifted for structures and 3×3 shifted for energies, which are extrapolated from a Gaussian smearing of 0.2 eV. Each energy had a search for lower electronic states. rev-vdW-DF2's also tested for a magnet, and the other methods have spin only where it found one. Free molecules and solids were relaxed in rev-vdW-DF2 too, in cells and meshes of their own, and each method has one cutoff for them and the slab. Atoms count as bonded within 1.22 times the sum of their covalent radii plus 0.1 Å, and hollows of different stacking aren't told apart. Wavenumbers are with the slab held still, so by the reduced mass the stretch of a bond to one of its atoms is too low, by up to about half where that atom is much the lighter.", "search": "The learned potential PET-MAD relaxed 40 starts, which were made by docking it at random sites. It then tried 16 changes to the lowest. Another learned potential relaxed 96 more starts. DFT relaxed 3 of the proposed structures.", "known_errors": ["Against 9 binding energies of H, O and small molecules on Ru, Rh and Ir, derived from measurements, the mean absolute error was 0.33 eV (29% of the mean size) in rev-vdW-DF2, 0.49 (43%) in r²SCAN+rVV10, 0.33 (29%) in optB88-vdW and 0.29 (25%) in RPBE. In rev-vdW-DF2, all of them were too strong. RPBE's error is mostly that of NH₃ and two alkanes, which it binds too weakly or not at all. In rev-vdW-DF2, 7 differences between them of over 0.2 eV (0.61 on average) were 25% off, and 100% had the right sign. So rev-vdW-DF2 missed our pass mark (0.2 eV and 25%, with differences under 50% off and 85% right in sign). Trends between faces are barely tested. No measured case had a halogen, a precursor or a large ligand, or was on Mo or a compound.", "A random 75 early fragments were searched again, about three times as hard and from another seed. In rev-vdW-DF2 that found a state over 0.1 eV lower (3% of a mean formation energy) in 6 of them, by at most 0.8 eV. The larger ones among them had had about 50 to 65 starts on PET-MAD, where later ones have 112."], "first_starts_that_became_something_else_on_PET-MAD": {"OH* + C*": 2}, "formation_energy_eV": {"reaction": "CH4(g) + H2O(g) → COH* + 2.5 H2(g)", "rev-vdW-DF2": 0.85, "r²SCAN+rVV10": 0.99, "optB88-vdW": 0.85, "RPBE": 1.66, "range": "0.81 eV, 74% of their mean size (0.14 eV without RPBE)", "signs": "agree"}, "in_rev-vdW-DF2": {"bonded": "C to 3 Ti; O to 1 Ti", "bonds_to_the_slab_Å": {"C1–Ti(s)": [1.96, 2.08, 2.28], "O2–Ti(s)": [2.19]}, "own_bonds_Å": {"C1–O2": 1.42, "O2–H3": 0.98}, "bader_charge_e": -1.13, "bader_charges_e": {"C1": -0.6, "O2": -1.09, "H3": 0.56}, "work_function_eV": {"clean": 4.54, "with_it": 4.38}, "d_band_centre_of_the_bonded_atoms_when_clean_eV": 0.95, "moment_of_the_cell_μB": {"clean": 2.07, "with_it": 2.12}, "largest_move_of_a_slab_atom_Å": 0.21, "wavenumbers_cm-1": "150 212 228 394 459 620 984 1133 3496", "poses_and_their_eV_above_it_on_the_structures_mesh": [["C to 3 Ti; O to 1 Ti", 0.0], ["C to 3 Ti; O to 1 Ti", 0.03]], "structure_Å": "C1 0.00 0.00 0.96; O2 -1.00 0.26 1.94; H3 -0.76 1.08 2.43; Ti(s) -0.06 -1.97 -0.20; Ti(s) -1.67 0.57 -0.13; Ti(s) 1.54 0.59 -0.11"}, "doubts": ["Some of these results are doubtful; see the notes after them."], "notes_on_the_results": {"doubts": ["It has no spin in r²SCAN+rVV10, which would make the slab a stronger magnet. Its energy includes rev-vdW-DF2's change with spin less the clean slab's, of -0.01 eV.", "It had the program's warning on its electronic state: unconfirmed state."]}, "run_times": ["a search for a fragment's poses with the learned potential PET-MAD (93 atoms): 284 s on 16 vCPUs (AMD EPYC).", "relaxations with a learned potential, and not DFT (93 atoms): 14 s on one shared H100.", "rev-vdW-DF2 relaxation of a slab, 4 runs (90 to 93 atoms): 360 to 669 s each on 16 vCPUs (AMD EPYC).", "rev-vdW-DF2 single point on a slab, with a search for lower electronic states, 5 runs (90 to 93 atoms): 76 to 2,785 s each on 16 vCPUs (AMD EPYC, Intel Xeon).", "r²SCAN+rVV10 single point on a slab, with a search for lower electronic states, 2 runs (90 to 93 atoms): 187 to 263 s each on 16 vCPUs (AMD EPYC).", "optB88-vdW single point on a slab, with a search for lower electronic states, 2 runs (90 to 93 atoms): 1,603 to 5,360 s each on 16 vCPUs (Intel Xeon).", "RPBE single point on a slab, with a search for lower electronic states, 2 runs (90 to 93 atoms): 799 to 3,464 s each on 16 vCPUs (AMD EPYC, Intel Xeon).", "rev-vdW-DF2 force constants of an adsorbate by finite differences in the DFT code (93 atoms): 697 s on 16 vCPUs (AMD EPYC)."]}